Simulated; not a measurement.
{"formula": "SrRhC2", "space_group": "Amm2", "property": "plasma frequency and Fermi velocity", "method": {"name": "r²SCAN", "program": "The DFT code and BoltzTraP2 26.3.1", "known_error": "In our tests on 28 metals, its plasma frequencies missed the measured ones by 13% in the median and were mostly too high, most of all in the magnets Fe and FeSn, at 1.7 and 2.6 times the measured."}, "notes": ["BoltzTraP2 interpolated the bands from 1326 irreducible k-points. The sums over the Fermi surface are at 300 K, without spin–orbit coupling. The plasma frequency is Drude's, unscreened. All electrons are taken to have one mean free path λ, which isn't calculated. Correlations that make electrons heavier are left out."], "caution": "Some of these results are doubtful; see the notes after them.", "values": {"plasma_frequency_eV": 3.38, "rms_fermi_velocity_1e5_m_per_s": 5.65, "resistivity_times_mean_free_path_1e-16_ohm_m2": 24.8, "lowest_plasma_frequency_eV": 0.3, "highest_plasma_frequency_eV": 4.36, "resistivity_times_mean_free_path_along_best_axis_1e-16_ohm_m2": 16.0, "resistivity_times_mean_free_path_along_worst_axis_1e-16_ohm_m2": null}, "structure": {"cell": {"a": 4.195, "b": 4.722, "c": 6.28}, "sites": [["Sr", "2a", 0, 0, 0], ["Rh", "2b", 0.5, 0, 0.3763], ["C", "4e", 0.5, 0.1419, 0.7017]], "relaxed_in": "r²SCAN", "starting_structure": "a calculated one from the Alexandria database"}, "ground_state": {"method": "r²SCAN", "program": "dft", "energy_above_hull_meV_per_atom": 30, "magnetic_order": "none"}, "notes_on_the_results": {"notes": ["The plasma frequency is 4.36 eV along c, 3.89 along b and 0.30 along a, with a root mean square of 3.38. On their own k-mesh, these sums have 0.21 states per eV and atom at the Fermi level.", "The resistivity times λ is 16.0 × 10⁻¹⁶ Ω m² along c, 17.1 along b and 3500 along a, with a harmonic mean of 24.8. A product of over 999 isn't given as a value, since it is only rough, and the k-mesh's noise can make it far too low."]}, "run_times": {"this_property": ["r²SCAN single point with band energies, 4 runs (4 atoms, 800 k-points): from 9 s (bands at 195 k-points) to 19 s (bands at 320 k-points) on 4 vCPUs (AMD EPYC), summing to 59 s.", "r²SCAN single point with band energies (4 atoms, 800 k-points, bands at 1,326 k-points): 9 s on 16 vCPUs (AMD EPYC).", "BoltzTraP2, band interpolation and Boltzmann transport, 3 runs (4 atoms, 2 bands): from 3 s (195 irreducible k-points) to 10 s (1,326 irreducible k-points) on 4 vCPUs (AMD EPYC), summing to 17 s.", "Together these used 7.5 vCPU-minutes."]}}